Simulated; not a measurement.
{"film": "amorphous InGaZnO₄ (cooled at 270 K/ps)", "defect": "two H in an oxygen vacancy", "method": "Plane-wave PAW DFT in VASP 6.6.1, with the potentials In_d, Ga_d_GW, Zn, O and H, at 450 eV, in a periodic amorphous cell of about 72 metal atoms, made self-consistent at the one k-point (¼, ¼, ¼). Each run begins with a rough one in PBEsol, which in a charged cell gives a BRMIX warning, as it starts from neutral atoms. Every run is a single point at a structure that r²SCAN relaxed in our DFT code, in a cell that a learned potential had quenched. A defect's structure is a minimum from a search about one site. It needn't be the lowest there, nor its charge the stable one. The cell has one defect for about 100 O, and a uniform background cancels any charge. Its O are matched to the perfect film's by the least movement, which also names any vacant site, and a distance from the defect is from the nearest of that site and its H. r²SCAN and LAK are meta-GGAs, and HSE06 is a screened hybrid. A shift is a core electron's binding energy, as XPS sees it, less its element's mean in the perfect cell. An initial-state shift has no hole, and is that of the depth of r²SCAN's 1s level, for the metals too. A shift with the hole comes from the cost in total energy of taking an electron from one atom's O 1s, In 3d, Ga 2p or Zn 2p shell and out of the cell, while the valence electrons relax, without spin, and the atoms and the other core electrons are held. That cost less the 1s level's depth is set against its mean over eight O, or two atoms of that metal, drawn at random from the perfect cell, and the difference is added to the initial-state shift. A defect's cell is aligned with the perfect one on the levels of the half of the atoms that lie furthest from the defect. The atoms described are any hydroxyl's O, the nearest metal to any H on metal and, where electrons are trapped, the nearby metal or pair of metals whose spheres gain most s electrons in r²SCAN. Beside an H, those must also match the metals that hold the electrons in our DFT code. If that leaves no O or no metal, the most changed one is added, which is that within 4 Å whose 1s level the defect moves most, up or down. In, Ga and Zn count as bonded to O within 2.65, 2.35 and 2.5 Å, and to H within 2.45, 2.2 and 2.25, and H to O within 1.3.", "film's_making": "The film is modelled by 8 cubic, periodic and stoichiometric cells of 168 atoms, with no surface and no hydrogen of their own. A learned potential cooled each from a melt, at 270 K/ps from 1,900 to 700 K, at no pressure. r²SCAN relaxed the cells to zero pressure, though a cube keeps a shear stress of about 1 GPa, and aged them: it put a vacancy (neutral, and +2) or a proton at each O, or a hydride beside each metal atom, relaxed, undid that and relaxed again, and kept any form that was over 0.04 eV lower with no O–O or metal–metal bond. A wider search can still find lower ones. A sputtered or ALD film isn't made so, and its structure may differ.", "known_errors": "An initial-state shift can have the wrong sign beside a defect: in our first 450 or so defects, r²SCAN's hole added 0.4 to 1.0 eV at a hydroxyl, and took 0.3 to 1.0 eV from a metal with trapped electrons, 0.2 ± 0.1 from a hydride's metal and 0.1 ± 0.2 from an O beside a vacancy. Beside a charged defect that was alone, with no free carriers, the shifts would be roughly 0.2 eV higher for each positive charge and lower for each negative one, which can be 100% of them, and that isn't added. The few drawn atoms leave the zero of the shifts with a hole unsure by about 0.04 eV, or 8% of a shift of 0.5 eV. In five defects' cells, a cutoff of 600 eV or four k-points moved r²SCAN's shifts by at most 0.01 eV, or 2% of their mean size. Between gases, such shifts were within about 5% of those of PySCF with all electrons, though each metal had only two or three gases. No larger cell was tried, and no second code has repeated a film.", "lab_check": "Against hydroxyls' measured O 1s shifts in eight crystalline hydroxides and oxyhydroxides, r²SCAN's were 14% (0.16 eV) off on average, mostly too small, which passes our bar of 25%. LAK's and HSE06's were 12% off. In amorphous InGaZnO₄, ZnGa₂O₄ and ZnAl₂O₄, seven separations of O 1s from a metal's line, less the same in that metal's own oxide, were 92% (0.23 eV) off in r²SCAN, which misses that bar, though the sources themselves scatter by 0.1 to 0.3 eV. The shifts of metal–metal bonds in GaSe and InSe had the right sign and were 33% too small, but are too few for a test. No shift at a vacancy or a hydride was checked.", "series": "XPS shifts: pairs of H in oxygen vacancies in amorphous InGaZnO₄ (cooled at 270 K/ps)", "cell": {"name": "cell 1, site 118", "atoms_with_no_defect": "In24 Ga24 Zn24 O96", "side_Å": 13.06, "film's_density_g/cm³": 5.75}, "charge": "+2", "hydrogen_is": "one H on metal and a hydroxyl", "metals_about_the_vacant_site_in_the_perfect_film": "In2GaZn", "atoms_within_4_Å_of_the_defect_or_described_below,_by_their_numbers_in_this_cell,_xyz_in_Å": "the vacant site: 0.12 0.00 -0.03; H 167: 0.00 0.00 0.00; H 168: -2.84 -0.16 -0.31; O 131: -2.39 0.56 -0.78; Ga 39: -0.52 0.43 -1.50; O 162: -4.44 -0.61 0.79; Zn 55: 2.30 -0.04 -0.05; In 17: -0.64 1.04 1.82; In 9: -0.12 -2.21 0.55; O 109: 1.57 0.28 -1.87; O 129: -1.20 -1.01 1.98; Zn 60: -4.00 -2.38 0.20; O 125: -1.98 -2.65 -0.42; O 83: 2.01 -1.69 0.87; In 13: -2.95 2.51 0.15; Zn 49: -3.18 1.34 -2.56; O 121: -0.83 2.63 0.43; Zn 57: -5.67 -0.13 -0.76; O 132: -3.23 1.66 2.04; O 144: 0.76 -2.60 -1.40; O 85: -0.87 -0.85 -2.80; O 143: -5.02 0.68 -2.31; O 110: 1.28 1.07 2.63; Ga 28: -4.44 0.32 2.38; O 159: -0.94 1.78 -2.69; O 134: 3.12 1.61 0.45; O 141: -3.71 3.02 -1.63; O 98: -5.77 -2.14 -0.97; In 10: 1.20 -1.55 -3.22; Ga 37: 2.26 1.92 -2.52; In 21: -1.36 -2.97 -2.48; Zn 71: 2.58 -2.92 -0.74; O 87: 1.30 3.34 -1.86", "atoms": [{"line": "O 1s of atom 131", "is": "a hydroxyl's O", "neighbours_(and_how_many_O_each_metal_has)": "Ga at 2.01 Å (4 O), Zn at 2.09 Å (5 O), In at 2.23 Å (5 O); H at 0.975 Å", "from_the_defect_Å": 0.98, "in_the_perfect_film": "Ga at 1.83 Å (4 O), Zn at 1.93 Å (4 O), In at 2.10 Å (5 O)", "moved_from_there_Å": 0.24, "initial-state_shift_in_r²SCAN_eV": 1.06, "of_which_the_change_from_the_perfect_film_eV": 1.34, "shift_with_the_hole_eV": {"r²SCAN": 1.69, "LAK": 1.82, "HSE06": 1.68}}, {"line": "Ga 2p of atom 39", "is": "the nearest metal to an H on metal", "neighbours": "O at 1.84, 1.86, 2.01 and 2.13 Å; H at 1.65 Å; nearest metal Zn at 3.00 Å", "from_the_defect_Å": 1.65, "in_the_perfect_film": "O at 1.83, 1.83, 1.86 and 1.86 Å; nearest metal Zn at 2.89 Å", "moved_from_there_Å": 0.36, "initial-state_shift_in_r²SCAN_eV": 0.8, "of_which_the_change_from_the_perfect_film_eV": 0.94, "shift_with_the_hole_eV": {"r²SCAN": 0.58, "LAK": 0.67, "HSE06": 0.58}}], "other_atoms_within_4_Å": {"columns": "the atom (and its neighbours), its distance from the defect in Å, its initial-state shift in r²SCAN, and the change in that from the perfect film, in eV", "rows": ["O 162 (GaZn2) 1.99 0.19 0.35", "Zn 55 (3 O, was 4 O) 2.18 1.21 1.17", "In 17 (4 O and 1 H, was 5 O) 2.19 0.52 0.56", "In 9 (5 O and 1 H, was 6 O) 2.28 0.64 0.55", "O 109 (InGa2Zn, was InGaZn) 2.36 0.95 1.04", "O 129 (In2Ga) 2.53 0.66 0.61", "Zn 60 (4 O) 2.55 0.41 0.28", "O 125 (In2GaZn) 2.63 0.07 0.15", "O 83 (InZn3) 2.69 0.85 0.58", "In 13 (5 O) 2.71 0.30 0.36", "Zn 49 (5 O, was 4 O) 2.72 -0.39 -0.15", "O 121 (In3) 2.79 -0.10 0.30", "Zn 57 (4 O) 2.86 -0.38 0.03", "O 132 (InGa2) 3.00 0.71 0.30", "O 144 (In3Zn) 3.01 -0.04 0.34", "O 85 (In3Ga) 3.06 0.16 0.21", "O 143 (GaZn2) 3.07 -0.49 -0.08", "O 110 (In2Ga) 3.09 -0.04 0.23", "Ga 28 (4 O) 3.16 0.12 0.25", "O 159 (InGa2Zn, was InGa2) 3.36 0.32 0.23", "O 134 (Ga2Zn) 3.44 0.55 0.27", "O 141 (InZn2, was InZn3) 3.55 -0.19 -0.23", "O 98 (GaZn3) 3.59 0.32 0.21", "In 10 (6 O) 3.70 0.16 0.34", "Ga 37 (4 O) 3.80 0.21 0.29", "In 21 (6 O) 3.84 0.18 0.12", "Zn 71 (4 O) 3.88 0.10 0.32", "O 87 (Ga2Zn) 3.98 0.34 0.14"]}, "initial-state_shifts_in_r²SCAN_of_the_cell's_94_O_other_than_a_hydroxyl's": {"mean_change_from_the_perfect_film_of_the_16_within_4_Å_eV": 0.29, "greatest_eV": {"here": 0.95, "at_the_same_sites_in_the_perfect_film": 0.82}, "number_over_+0.8_eV": {"here": 3, "at_the_same_sites_in_the_perfect_film": 1}}, "rough_addition_to_the_shifts_beside_the_defect_if_it_were_alone,_with_no_background_or_free_carriers,_as_a_point_charge_in_the_film's_calculated_static_permittivity_eV": 0.42, "mean_seconds_for_one_hole_on_16_vCPUs,_with_the_last_two_starting_from_r²SCAN's_orbitals": {"the start in PBEsol": 364, "r²SCAN": 636, "LAK": 594, "HSE06": 2782}, "run_times": ["r²SCAN ground state, with core levels and field gradients, in VASP, 2 runs (168 to 169 atoms): 717 to 793 s each on 16 vCPUs (AMD EPYC).", "single points with a core hole in r²SCAN, then LAK, then HSE06, in VASP, 2 runs (169 atoms): 3,377 to 5,379 s each on 16 vCPUs (AMD EPYC, Intel Xeon).", "LAK ground state, with core levels and field gradients, in VASP (169 atoms): 839 s on 16 vCPUs (AMD EPYC).", "HSE06 ground state, with core levels and field gradients, in VASP (169 atoms): 3,127 s on 16 vCPUs (Intel Xeon)."]}